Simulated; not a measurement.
{"formula": "K2PbNi(NO2)6", "space_group": "Fm-3", "property": "lattice thermal conductivity", "of": {"temperature_K": 300}, "method": {"name": "the phonons' Boltzmann equation with three-phonon, four-phonon and isotope scattering but none by spins, and wave-like tunnelling between branches, on forces from r²SCAN+U", "program": "The DFT code, phono3py 4.13 and FourPhonon 1.3, with our own scripts for the force constants", "known_error": "In our tests near 300 K, some in PBEsol, crystals that were too anharmonic for this method or had imaginary modes came out at 0.3 to 4 times the measured value."}, "notes": ["The forces are those of the ferromagnetic state that was calculated, at 0 K. Heat that the spins carry is left out, and so is their scattering of phonons. That scattering would lower the lattice's part, above all where the spins are disordered. In our test at 300 K, MnF₂, MnO and MnTe, and NiO and Fe₂O₃ with a U, came out at 0.7 to 1.4 times their measured conductivities, but Cr₂O₃ at 3.4 times.", "Wavevectors q are in the reciprocal axes of the conventional cell.", "The vibrations are calculated without spin–orbit coupling, which can shift them with such heavy atoms.", "The remaining notes are on the crystal's structure and ground state.", "In our tests on oxides of divalent Mn or Ni, the gap in r²SCAN with a U was mostly too narrow, by up to 1.8 eV.", "r²SCAN+U can choose the wrong magnetic order, or give one to a crystal that really has none."], "caution": "Some of these results are doubtful; see the notes after them.", "structure": {"cell": {"a": 10.564}, "sites": [["K", "8c", 0.25, 0.25, 0.25], ["Pb", "4a", 0, 0, 0], ["Ni", "4b", 0.5, 0.5, 0.5], ["N", "24e", 0.303, 0, 0], ["O", "48h", 0, 0.1009, 0.2422]], "relaxed_in": "r²SCAN+U (U = 2.4 eV on Ni)", "starting_structure": "a measured one from the Crystallography Open Database"}, "values": {"conductivity_W_per_m_K": null}, "ground_state": {"method": "r²SCAN+U", "program": "dft", "energy_above_hull_meV_per_atom": 112, "magnetic_order": "ferromagnetic", "kind_of_order_is_decided_in_this_method": false}, "notes_on_the_results": {"notes": ["The conductivity isn't settled, since the calculation gives its phonons a mean width of 44.8% of their frequencies, counting none as over 100%, which is too wide for the method, whose limit is 8%. That width may be the method's error, since the crystal has stiff bonds, with phonons up to 1391 cm⁻¹, and where such bonds swing, as in a molecular ion, this method can overstate four-phonon scattering. Without four-phonon scattering, whose calculated rates are unsure once they are so high, the mean width would be 5.3%. The fitted force constants give no imaginary phonon.", "The solution itself came to 0.76 W/(m K), as a mean over directions. That and the figures below may be far off, and count as no values. In our tests, crystals that were too anharmonic mostly came out at 0.4 to 0.9 times their measured conductivities, but CuI at 4 times. The force constants were fitted to the forces in 48 randomly displaced supercells, with Born charges found by perturbation theory with PBEsol+U, on the crystal as relaxed in that, with a U of 6.2 eV on Ni.", "The heat capacity is 2.19 MJ/(m³ K). In displacements as large as classical thermal motion's, the cubic forces are 15% of the harmonic ones. The strongest bonds set that figure, which says little of a loosely held atom. Over all the modes, most of which carry little heat, the phonons' widths are on average 44.8% of their frequencies, and would be 5.3% without four-phonon scattering. Four-phonon collisions make 38% of the scattering of those that carry the heat.", "Half of the heat is carried by phonons below 40 cm⁻¹, and nine tenths below 206, in a spectrum that reaches 1391 and whose widest gap runs from 850 to 1340. Half is carried by free paths of over 4.1 nm, in modes that hold 0.56% of the heat capacity. Half is carried by phonons that are faster than 2.4 km/s, and half by those that live longer than 1.7 ps. These medians follow whichever modes still carry the heat, so more scattering can raise them.", "By frequency, in steps of 25 cm⁻¹ from zero, the shares of the heat are 19, 55, 10, 1, 1, 1, 1, 0 and 8%, with 5% above 225. By branch, counted from the lowest at each wavevector, the first 6 carry 25, 26, 31, 0, 0 and 0%, and the other 60 together 17%.", "These are the 8 modes with the largest shares of the heat on this mesh of 343 wavevectors, each with its number of equivalent wavevectors, its frequency, speed and lifetime, and their joint share: branch 3 at q = (1/7, 1/7, 1/7), ×8, 29 cm⁻¹, 3.6 km/s, 3.7 ps, 11.1%; branch 3 at q = (2/7, 0, 0), ×6, 42 cm⁻¹, 4.1 km/s, 3.2 ps, 8.8%; branch 2 at q = (1/7, 1/7, 1/7), ×8, 21 cm⁻¹, 2.6 km/s, 4.7 ps, 7.2%; branch 1 at q = (1/7, 1/7, 1/7), ×8, 21 cm⁻¹, 2.6 km/s, 4.7 ps, 7.2%; branch 2 at q = (3/7, 1/7, 1/7), ×24, 32 cm⁻¹, 2.6 km/s, 1.7 ps, 5.8%; branch 3 at q = (2/7, 2/7, 0), ×12, 49 cm⁻¹, 3.3 km/s, 1.8 ps, 5.3%; branch 2 at q = (2/7, 2/7, 0), ×12, 37 cm⁻¹, 2.4 km/s, 2.4 ps, 3.7%; branch 1 at q = (3/7, 1/7, 1/7), ×24, 29 cm⁻¹, 2.3 km/s, 1.4 ps, 3.5%. The modes nearest Γ also stand for the longer waves that the mesh misses, so their shares, and those of the lowest frequencies, depend on the mesh. The four-phonon rates are sampled at random, so the lifetime and share of a mode that is scattered mostly that way can be far off.", "It would be 106% higher without four-phonon scattering, the same with one isotope of each element, and the same by relaxation times. The rise without four-phonon scattering is more than those collisions' share suggests, partly since it rests on modes with little other scattering, which are sampled coarsely. Tunnelling between modes gives 66% of it, or 0.51 W/(m K), which is left out of the shares of the heat above. Our own correction for the longest sound waves, which phono3py's mesh samples poorly, gives 6% of the conductivity. In grains of 100 nm, whose walls scatter every phonon, it is 0.75 W/(m K), or 99% as much. That includes 0.51 W/(m K) of tunnelling, which was calculated again with the walls' scattering added to the modes' widths. Of the heat in those grains, tunnelling aside, half is carried below 42 cm⁻¹ and nine tenths below 207, and the lowest three branches carry 82%. Tunnelling isn't calculated again for the mean values without four-phonon scattering and with one isotope of each element, but is held at 0.51 W/(m K).", "By the fitted force constants, the lowest optical mode at Γ is 72 cm⁻¹, with 99% of its kinetic energy on K; and the lowest mode of the waves that double the cell, at X, is 44 cm⁻¹, moving the atoms mostly across the wavevector, with 57% of its kinetic energy on Pb, 22% on O, 11% on Ni and 11% on N. A mode can be low because its atoms are heavy, so these shares needn't show which atom is held most loosely.", "At 300 K its phonons are strongly damped. Heat then also shifts their frequencies, which is left out, and can change the value by a third or more. The widths and the four-phonon share may be too high, and the conductivity too low, since the crystal has stiff bonds, with phonons up to 1391 cm⁻¹, and where such bonds swing, as in a molecular ion, this method can overstate four-phonon scattering.", "A separate calculation of its harmonic spectrum, by frozen waves, found no imaginary mode at its own wavevectors.", "The remaining notes are on the crystal's structure and ground state.", "The magnetic order is undecided, since the lowest states are too close to rank with confidence. The spins lie 7.5 Å or more apart and hardly couple, so they would be paramagnetic at all but the lowest temperatures.", "The gap depends on the order: in r²SCAN+U and on the same k-points, another state, with opposed spins and no net moment, has a gap that is 0.23 eV wider."]}, "run_times": {"this_property": ["Drawing of randomly displaced supercells: 2 s on 4 vCPUs (AMD EPYC).", "r²SCAN+U single point, 52 runs (spin-polarised): from 18 s (66 atoms, 9 k-points) to 78 s (110 atoms, 12 k-points) on 16 vCPUs (AMD EPYC), summing to 32 min.", "PBEsol+U single point (22 atoms, 3×3×3 k-mesh, spin-polarised): 8 s on 4 vCPUs (AMD EPYC).", "PBEsol+U relaxation (22 atoms, 3×3×3 k-mesh, spin-polarised, 6 steps): 18 s on 4 vCPUs (AMD EPYC).", "PBEsol+U relaxation (22 atoms, 5×5×5 k-mesh, spin-polarised, 2 steps): 8 s on 16 vCPUs (AMD EPYC).", "PBEsol+U single point with band energies (22 atoms, 5×5×5 k-mesh, bands at 21 k-points, spin-polarised): 9 s on 16 vCPUs (AMD EPYC).", "PBEsol+U single point with band energies (22 atoms, 5×5×5 k-mesh, bands at 4 k-points, spin-polarised): 15 s on 4 vCPUs (AMD EPYC).", "PBEsol+U DFPT permittivity and Born charges with their ground state (22 atoms, 4×4×4 k-mesh, further k-points of its own for the field's response, spin-polarised): 38 s on 16 vCPUs (AMD EPYC).", "phono3py and FourPhonon, phonon Boltzmann transport with three-phonon scattering and randomly sampled four-phonon processes, after a fit of force constants to given forces (22 atoms, 343 three-phonon q-points): 3.3 min on 16 vCPUs (AMD EPYC).", "Together these used 9.7 vCPU-hours."]}}